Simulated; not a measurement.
{"formula": "AgIn2Al", "space_group": "R3m", "property": "optical response and colour of a metal", "method": {"name": "r²SCAN", "program": "dft", "known_error": "In our tests on 21 metals, its reflectance near 633 nm missed the measured one by 4 percentage points in the median, but by 19 to 28 in copper, TiN and AuAl₂, and in an earlier test by 38 in VN."}, "notes": ["The spectrum is that of independent particles, without local fields or spin–orbit coupling. The free electrons' damping isn't calculated, but taken as 0.1 eV. The transitions between bands are smeared by 0.1 eV, and their lifetimes, which would smooth peaks and dips, are left out.", "A reflectance is a flat surface's at normal incidence, and the colour is that of its mirror reflection in daylight. They and ε are means over polarisations. The film is free-standing and has that mean ε, and the sunlight is AM1.5G. The sphere is far smaller than the wavelength, and a value for a range is a mean over photon energy.", "r²SCAN puts the filled d bands of Ag too high, so any transitions from them begin too low, in a true metal by some tenths of an eV.", "The lowest plasmon is taken as the first energy at which ε₁ rises through zero with an ε₂ under 2, or under 5 if that zero is sharp. The strongest peak of energy loss can lie far higher. Over 8 eV ε₁ often grazes zero, so the plasmon can be many eV wide, and another zero could have counted. Its energy hasn't been tested against measurement."], "structure": {"cell": {"a": 3.34, "c": 26.399}, "sites": [["Ag", "3a", 0, 0, 0], ["In", "3a", 0, 0, 0.2489], ["In", "3a", 0, 0, 0.488], ["Al", "3a", 0, 0, 0.7371]], "relaxed_in": "r²SCAN", "starting_structure": "a calculated one from the Alexandria database"}, "values": {"unscreened_plasma_energy_of_free_electrons_eV": 7.93, "least_unscreened_plasma_energy_over_polarisations_eV": 5.88, "polarisation_of_plasmon_and_onset": "across c", "lowest_plasmon_eV": 11.03, "interband_onset_eV": null, "reflectance_percent": {"450 nm": 85, "550 nm": 84, "633 nm": 82, "650 nm": 82}, "permittivity_at_633_nm": {"ε1": -31, "ε2": 32}, "interband_ε2": {"0.5 eV": 140, "0.75 eV": 88, "1 eV": 56, "1.25 eV": 40, "1.5 eV": 35, "2 eV": 30, "3 eV": 7.7, "5 eV": 1.5}, "plasmonic_quality_−ε1/ε2_at_633_nm": 0.96, "colour_CIELAB": {"L*": 93, "a*": -1, "b*": -1, "C*": 1}, "sunlight_absorbed_by_an_opaque_piece_percent": 16, "daylight_through_a_10_nm_film_percent": 11, "width_of_hyperbolic_range_eV": 0.0, "absorption_of_a_small_sphere_in_water_um2_per_um3": {"400 to 700 nm": 4.9, "700 to 1350 nm": 1.7}, "mean_interband_ε2_from_800_to_2500_nm": 66}, "ground_state": {"method": "r²SCAN", "program": "dft", "energy_above_hull_meV_per_atom": 124, "magnetic_order": "none"}, "notes_on_the_results": {"notes": ["The free electrons' plasma energy is 7.93 eV (8.8 across c and 5.9 along c). The plasmon is given for light polarised across c, where the crystal conducts best. With the transitions between bands, the lowest plasmon lies at 11.03 eV, where that polarisation's ε₁ rises through zero and ε₂, with the free electrons' part, is 0.49.", "For light polarised across c, the ε₂ of the transitions between bands is already over 1 at 0.3 eV, the lowest energy that is looked at, so no onset is given. A clear window, in which it stays under 1 just above the plasmon, is looked for only where the plasmon lies under 5 eV.", "At 633 nm, by axis, ε is −36 + 20i across c and −19 + 56i along c. Depending on the polarisation, it reflects 86% across c and 74% along c, a contrast of 12 points.", "The absorption of a small sphere of it in water has no strong, clear peak between 0.5 and 5 eV, but rises to 120 μm² per μm³ by 5 eV. The sphere's plasmon needs ε₁ near −3.5 and a small ε₂.", "From 1.39 eV to 1.70 eV, ε₁ is negative for one polarisation and positive for another. But to count as hyperbolic it has to be larger in size than ε₂ in both, and no such range is 0.05 eV wide. Within that stretch it comes nearest at 1.54 eV, where ε is −53 + 30i across c and 9.9 + 49i along c."]}, "run_times": {"this_property": ["r²SCAN single point with independent-particle optics (4 atoms, 784 k-points, 52 bands, k·p interpolation between the k-points): 45 s on 4 vCPUs (AMD EPYC)."]}}